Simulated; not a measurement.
{"formula": "CrNiRh6", "space_group": "P4/mmm", "property": "electric field gradients and quadrupole couplings", "method": {"name": "r²SCAN", "program": "our DFT code", "known_error": "In our tests on 74 crystals, none a known magnet or with a U, 83 quadrupole couplings lay typically 10% from the measured ones, but small ones can be far off, and in four salts with nearly degenerate d orbitals Fe's Mössbauer splittings were mostly 1.6 to 3 times too large."}, "notes": ["The gradients are for atoms at rest. Vzz is the tensor's principal value of largest size. A coupling is the size of eQVzz/h, for the isotope's tabulated quadrupole moment Q (Stone, IAEA, INDC(NDS)-0833, 2021). A site's number counts its element's sites in the structure's order.", "The gradient at Ni is less sure than the known error says. In our repeats of gradients over 0.3 × 10²¹ V/m² that passed our other checks, our DFT code's and VASP's sizes differed by over a quarter at 17 of 48 sites of Ni and 12 of 44 of Ir, against 4% of all others.", "The gradients are those of the magnetic state, whose order, uneven filling of the orbitals or slight distortion can give a site a gradient or an asymmetry that the structure's symmetry forbids. Where it makes a site's atoms differ, the largest is given. An NQR line leaves out the hyperfine field of that order, which would split it.", "The remaining notes are on the crystal's structure and ground state.", "r²SCAN puts the magnetic metals Cr, Fe and Co too low in energy beside many of their compounds, so one that has been made can seem unstable, most of all where that element is among its competing phases.", "r²SCAN can give a metal moments that are too large, or that the real one lacks, and can choose the wrong order."], "caution": "Some of these results are doubtful; see the notes after them.", "structure": {"cell": {"a": 3.762, "c": 7.529}, "sites": [["Cr", "1a", 0, 0, 0], ["Ni", "1b", 0, 0, 0.5], ["Rh", "1c", 0.5, 0.5, 0], ["Rh", "1d", 0.5, 0.5, 0.5], ["Rh", "4i", 0, 0.5, 0.2511]], "relaxed_in": "r²SCAN", "starting_structure": "a calculated one from the Alexandria database"}, "values": {"sites": {"Cr": {"Vzz_1e21_V_per_m2": -0.43, "asymmetry": 0.0, "Vzz_axis": "along c", "isotope": "53Cr", "quadrupole_coupling_size_MHz": 1.55, "highest_NQR_line_MHz": 0.776}, "Ni": {"Vzz_1e21_V_per_m2": -0.19, "asymmetry": 0.0, "isotope": "61Ni", "quadrupole_coupling_size_MHz": 0.751, "highest_NQR_line_MHz": 0.375}, "Rh1": {"Vzz_1e21_V_per_m2": -2.65, "asymmetry": 0.0}, "Rh2": {"Vzz_1e21_V_per_m2": -0.29, "asymmetry": 0.0}, "Rh3": {"Vzz_1e21_V_per_m2": -1.51, "asymmetry": 0.27}}}, "ground_state": {"method": "r²SCAN", "program": "our DFT code", "energy_above_hull_meV_per_atom": 9, "magnetic_order": "ferrimagnetic"}, "notes_on_the_results": {"notes": ["By Löwdin's projections, Cr's d orbitals hold 4.90 electrons, and dxy + dx²−y² − (dxz + dyz)/2 − dz² is −0.02, with z along the axis of Vzz. These counts move charge from anions to cations, so they compare only between sites with like neighbours, and to about 0.03 electron. A positive imbalance makes Vzz more positive, but uneven p orbitals, which aren't counted, often outweigh it.", "At Ni, Rh1, Rh2 and Rh3, a coarser mesh of k-points may change the gradient by up to a quarter, or by 0.04 × 10²¹ V/m² where it is small."]}, "run_times": {"this_property": ["Our DFT code, r²SCAN single point with electric field gradients, 2 runs (8 atoms, spin-polarised): 45 s (1,728 k-points) and 77 s (3,584 k-points) on 16 vCPUs (AMD EPYC).", "Our DFT code, r²SCAN single point (8 atoms, 800 k-points, spin-polarised): 1.9 min on 4 vCPUs (Intel Xeon).", "Together these used 40 vCPU-minutes."]}}